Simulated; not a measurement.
{"formula": "Ba2AlPaS6", "space_group": "Fm-3m", "property": "effective masses", "method": {"name": "r²SCAN+rVV10 without spin–orbit coupling or phonons, as the bare bands' conductivity masses, averaged over each edge's carriers at 300 K", "program": "The DFT code and BoltzTraP2 26.3.1"}, "notes": ["The distance to the next band is the least at one k-point, among the states within 0.1 eV of the edge.", "A density-of-states mass gives the effective density of states at 300 K, and can lie under the conductivity mass where a band isn't parabolic.", "In reality an actinide's 5f bands are much changed by spin–orbit coupling and by correlation, which are left out, so the figures for any edge that is made of them are only a rough guide.", "The remaining notes are on the crystal's structure and ground state.", "Few compounds of Pa have been made, so a missing competing phase is likelier than usual.", "The gap in r²SCAN+rVV10 is typically 20 to 30% too narrow, by our tests.", "With spin–orbit coupling a gap in r²SCAN+rVV10 is usually too narrow, so it needn't be nearer the real one than the gap without."], "caution": "Some of these results are doubtful; see the notes after them.", "structure": {"cell": {"a": 9.938}, "sites": [["Ba", "8c", 0.25, 0.25, 0.25], ["Al", "4a", 0, 0, 0], ["Pa", "4b", 0.5, 0.5, 0.5], ["S", "24e", 0.2397, 0, 0]], "relaxed_in": "r²SCAN+rVV10", "starting_structure": "a calculated one from the Alexandria database"}, "values": {"electron_mass_mₑ": 49, "electron_density_of_states_mass_mₑ": 22, "effective_density_of_conduction_states_at_300_K_per_cm3": 2.6e+21, "conduction_bottom_at": "L", "distance_to_the_next_conduction_band_eV": 0.07, "hole_mass_mₑ": 0.75, "hole_density_of_states_mass_mₑ": 2.5, "effective_density_of_valence_states_at_300_K_per_cm3": 9.7e+19, "valence_top_at": "Γ", "distance_to_the_next_valence_band_eV": 0.0}, "ground_state": {"method": "r²SCAN+rVV10", "program": "dft", "energy_above_hull_meV_per_atom": 24, "magnetic_order": "none"}, "notes_on_the_results": {"notes": ["The conduction band comes within 0.02 eV of its bottom at Γ too.", "Three bands meet at the valence top, to within 5 meV.", "HSE06 puts a band edge in another valley, so the masses may differ from these."], "on_the_method": {"known_error": "We have no test on bands as narrow as its electrons', whose masses depend strongly on the functional, and whose real carriers often hop as small polarons."}}, "run_times": {"this_property": ["r²SCAN+rVV10 single point with band energies, 2 runs (10 atoms, 4×4×4 k-mesh): 10 s (bands at 16 k-points) and 15 s (bands at 58 k-points) on 4 vCPUs (Intel Xeon).", "r²SCAN+rVV10 single point with band energies, 4 runs (10 atoms, 4×4×4 k-mesh): from 4 s (bands at 175 k-points) to 13 s (bands at 320 k-points) on 16 vCPUs, summing to 35 s.", "BoltzTraP2, band interpolation and Boltzmann transport (10 atoms, 10 bands, 305 irreducible k-points): 13 s on 4 vCPUs (AMD EPYC).", "Together these used 12 vCPU-minutes."]}}